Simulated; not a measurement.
{"formula": "KMnAs", "space_group": "P4/nmm", "property": "electric field gradients and quadrupole couplings", "method": {"name": "r²SCAN+rVV10", "program": "dft", "known_error": "In our tests on 74 crystals, none a known magnet or with a U, 83 quadrupole couplings lay typically 10% from the measured ones, but small ones can be far off, and in four salts with nearly degenerate d orbitals Fe's Mössbauer splittings were mostly 1.6 to 3 times too large."}, "notes": ["The gradients are for atoms at rest. Vzz is the tensor's principal value of largest size. A coupling is the size of eQVzz/h, for the isotope's tabulated quadrupole moment Q (Stone, IAEA, INDC(NDS)-0833, 2021).", "The gradients are those of the magnetic state, whose order, uneven filling of the orbitals or slight distortion can give a site a gradient or an asymmetry that the structure's symmetry forbids. Where it makes a site's atoms differ, the largest is given. An NQR line leaves out the hyperfine field of that order, which would split it.", "The remaining notes are on the crystal's structure and ground state.", "Without a U, the gap in r²SCAN+rVV10 of a compound with moments on an open d shell can be several times too narrow.", "r²SCAN+rVV10 can choose the wrong magnetic order, or give one to a crystal that really has none."], "structure": {"origin_choice": 2, "cell": {"a": 4.328, "c": 7.751}, "sites": [["K", "2c", 0.25, 0.25, 0.3547], ["Mn", "2a", 0.75, 0.25, 0], ["As", "2c", 0.25, 0.25, 0.8152]], "relaxed_in": "r²SCAN+rVV10", "starting_structure": "a calculated one from the Materials Project"}, "values": {"sites": {"K": {"Vzz_1e21_V_per_m2": 0.015, "asymmetry": 0.0, "isotope": "39K", "quadrupole_coupling_size_MHz": 0.022, "highest_NQR_line_MHz": 0.011}, "Mn": {"Vzz_1e21_V_per_m2": 2.19, "asymmetry": 0.0, "isotope": "55Mn", "quadrupole_coupling_size_MHz": 17.5, "highest_NQR_line_MHz": 5.25}, "As": {"Vzz_1e21_V_per_m2": 0.016, "asymmetry": 0.0, "Vzz_axis": "along c", "isotope": "75As", "quadrupole_coupling_size_MHz": 0.119, "highest_NQR_line_MHz": 0.059}}}, "ground_state": {"method": "r²SCAN+rVV10", "program": "dft", "energy_above_hull_meV_per_atom": 0, "magnetic_order": "antiferromagnetic"}, "notes_on_the_results": {"notes": ["By Löwdin's projections, As's p orbital along the axis of Vzz holds 1.57 electrons, and the two across it 1.53 each on average. These counts move charge from anions to cations, so they compare only between sites with like neighbours, and to about 0.03 electron. In our tests an imbalance of under 0.2 electron followed the gradient poorly."]}, "run_times": {"this_property": ["r²SCAN+rVV10 single point with electric field gradients (12 atoms, 144 k-points, spin-polarised): 10 s on 16 vCPUs (AMD EPYC).", "r²SCAN+rVV10 single point (12 atoms, 144 k-points, spin-polarised): 15 s on 16 vCPUs (AMD EPYC).", "Together these used 6.7 vCPU-minutes."]}}